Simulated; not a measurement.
{"material": "Ru(0001) on Ga-ended Ti₂GaC(0001) (211 MAX structure)", "family": "metal films on ceramics with which they would react", "design": {"metal": "Ru(0001)", "substrate": "Ti2GaC(0001):Ga"}, "interface": "Ru(0001) on Ga-ended Ti₂GaC(0001) (211 MAX structure)", "metal_structure": "hcp", "model": "A clean film on a clean face, at 0 K. It is strained to a common cell with at least six of its atoms to a layer, and never to a smaller one or a multiple of that, even where the two lattices match, so it usually meets the face at many different sites. The work of adhesion is the work to part them, or twice the metal's surface energy if that is less. The contact angle follows from it by the Young–Dupré equation.", "method": "r²SCAN+rVV10 with PAW at 450 eV, in the DFT code. The learned potential PET-MAD searched for the face's reconstruction and the film's placing, and DFT relaxed the lowest that it found, with the ceramic's lower half held and the film's outer layers rigid. There is no dipole correction. Each material's crystal and surface energy, and an insulator's band edges, were calculated once beforehand, and aren't among this design's timed runs.", "check_against_measurements": {"summary": "This method failed its check. On 45 pairs that would react, changes in the work of adhesion were 1.3 J/m² from those of liquid drops, mostly read at second hand, where 0.45 was allowed and predicting none gives 0.94. Under half of the large changes had the right sign. The drops' works were divided by 0.78, for temperature. A real drop lies on the products of its reaction, while this film lies on the unreacted crystal. The angle was not scored, and the height and any barrier are unchecked.", "properties": {}}, "warnings": ["This face's ending names its highest atoms, or an ionic crystal's highest cation, which needn't make up its whole outer plane."], "work_of_adhesion_J_per_m2": 4.45, "work_to_part_J_per_m2": 4.45, "work_to_part_before_sides_relax_J_per_m2": 4.63, "work_to_part_by_PET_MAD_J_per_m2": 3.6, "given_back_as_sides_relax_J_per_m2": {"film": 0.06, "ceramic": 0.12}, "contact_angle_degrees": 68, "metal_surface_energy_J_per_m2": 3.24, "ceramic_surface_energy_mean_of_both_faces_J_per_m2": 2.48, "first_layer_above_highest_ceramic_atom_angstrom": 2.05, "first_layer_to_nearest_ceramic_atom": {"Ru–Ti": {"least_angstrom": 4.35, "mean_angstrom": 4.46, "film_atoms": 9, "film_atoms_near_the_least": 9, "near_means_within_angstrom": 0.35}, "Ru–C": {"least_angstrom": 5.48, "mean_angstrom": 5.59, "film_atoms": 9, "film_atoms_near_the_least": 9, "near_means_within_angstrom": 0.35}, "Ru–Ga": {"least_angstrom": 2.51, "mean_angstrom": 2.55, "film_atoms": 9, "film_atoms_near_the_least": 9, "near_means_within_angstrom": 0.35}}, "in_the_top_angstrom_of_a_cell_of_the_bare_face": "1 Ga", "area_angstrom2": 56.8, "film_principal_strains": [0.0015, 0.0015], "angle_as_laid_between_film_shortest_in_plane_bond_and_face_shortest_repeat_degrees": 19.1, "k_mesh": [4, 4, 1], "crystals": ["Ti₂GaC is indexed in P63/mmc, with a = 3.061 Å, c = 13.313 Å, as DFT relaxed it. It started from the Materials Project's entry mp-12537, which PET-MAD relaxed first."], "structure_relaxed_by_PET_MAD": {"cell_angstrom": [[-7.653, 2.651, 0.0], [1.531, -7.953, 0.0], [0.0, 0.0, 30.651]], "elements": ["Ti", "Ti", "Ti", "Ti", "Ti", "Ti", "Ti", "C", "C", "C", "C", "C", "C", "C", "Ti", "Ti", "Ti", "Ti", "Ti", "Ti", "Ti", "Ga", "Ga", "Ga", "Ga", "Ga", "Ga", "Ga", "Ti", "Ti", "Ti", "Ti", "Ti", "Ti", "Ti", "C", "C", "C", "C", "C", "C", "C", "Ti", "Ti", "Ti", "Ti", "Ti", "Ti", "Ti", "Ga", "Ga", "Ga", "Ga", "Ga", "Ga", "Ga", "Ru", "Ru", "Ru", "Ru", "Ru", "Ru", "Ru", "Ru", "Ru", "Ru", "Ru", "Ru", "Ru", "Ru", "Ru", "Ru", "Ru", "Ru", "Ru", "Ru", "Ru", "Ru", "Ru", "Ru", "Ru", "Ru", "Ru", "Ru", "Ru", "Ru", "Ru", "Ru", "Ru", "Ru", "Ru", "Ru"], "positions_angstrom": [[-1.531, -4.419, 5.5], [-3.062, -1.768, 5.5], [-4.592, 0.883, 5.5], [-6.123, -1.768, 5.5], [-0.001, -1.768, 5.5], [-0.001, -7.07, 5.5], [-4.592, -4.419, 5.5], [-3.062, -5.303, 6.615], [-4.593, -2.652, 6.615], [-6.124, -0.0, 6.615], [-0.001, -5.303, 6.615], [-1.532, -2.652, 6.615], [-3.062, -0.0, 6.615], [-0.001, -0.0, 6.615], [-3.062, -3.535, 7.781], [-4.593, -0.884, 7.781], [-6.124, 1.767, 7.781], [-0.001, -3.535, 7.781], [-1.532, -0.884, 7.781], [-1.532, -6.186, 7.781], [-6.124, -3.535, 7.781], [-1.531, -4.418, 9.956], [-3.061, -1.767, 9.956], [-4.592, 0.884, 9.956], [-6.122, -1.767, 9.956], [0.0, -1.767, 9.956], [0.0, -7.07, 9.956], [-4.592, -4.418, 9.956], [-3.071, -3.529, 12.146], [-4.59, -0.883, 12.178], [-6.114, 1.749, 12.135], [0.012, -3.528, 12.146], [-1.549, -0.88, 12.134], [-1.528, -6.198, 12.146], [-6.108, -3.519, 12.135], [-3.056, -5.32, 13.264], [-4.592, -2.647, 13.327], [-6.115, -0.002, 13.326], [0.014, -5.292, 13.265], [-1.545, -2.647, 13.265], [-3.062, -0.005, 13.326], [-7.651, 2.65, 13.247], [-1.53, -4.419, 14.395], [-3.047, -1.771, 14.48], [-4.593, 0.899, 14.48], [-6.132, -1.776, 14.481], [-0.041, -1.744, 14.392], [0.044, -7.046, 14.393], [-4.591, -4.466, 14.392], [-3.097, -4.417, 16.649], [-4.591, -0.88, 16.716], [-6.347, 1.453, 16.664], [-0.751, -3.06, 16.651], [-1.686, -0.529, 16.665], [-0.753, -5.775, 16.651], [-5.742, -3.582, 16.663], [-8.21, -11.202, 18.796], [-9.216, -5.914, 18.802], [-5.664, -12.101, 18.694], [-8.656, -8.509, 18.798], [-6.594, -6.813, 18.695], [-10.709, -10.264, 18.694], [-6.1, -9.466, 18.796], [-11.709, -5.032, 18.802], [-11.226, -7.631, 18.801], [-10.207, -4.717, 20.889], [-9.693, -7.369, 20.889], [-7.637, -5.616, 20.863], [-9.199, -10.003, 20.859], [-7.121, -8.25, 20.859], [-12.753, -3.813, 20.864], [-6.643, -10.926, 20.858], [-12.247, -6.489, 20.888], [-11.756, -9.146, 20.863], [-8.164, -11.199, 23.023], [-9.184, -5.897, 23.023], [-5.613, -12.083, 23.023], [-8.674, -8.548, 23.023], [-6.633, -6.781, 23.023], [-10.715, -10.316, 23.023], [-6.123, -9.432, 23.023], [-11.735, -5.013, 23.023], [-11.225, -7.664, 23.023], [-10.204, -4.719, 25.151], [-9.694, -7.37, 25.151], [-7.654, -5.602, 25.151], [-9.184, -10.021, 25.151], [-7.143, -8.254, 25.151], [-12.755, -3.835, 25.151], [-6.633, -10.905, 25.151], [-12.245, -6.486, 25.151], [-11.735, -9.137, 25.151]]}, "structure_relaxed_by_DFT": {"cell_angstrom": [[-7.653, 2.651, 0.0], [1.531, -7.953, 0.0], [0.0, 0.0, 30.651]], "elements": ["Ti", "Ti", "Ti", "Ti", "Ti", "Ti", "Ti", "C", "C", "C", "C", "C", "C", "C", "Ti", "Ti", "Ti", "Ti", "Ti", "Ti", "Ti", "Ga", "Ga", "Ga", "Ga", "Ga", "Ga", "Ga", "Ti", "Ti", "Ti", "Ti", "Ti", "Ti", "Ti", "C", "C", "C", "C", "C", "C", "C", "Ti", "Ti", "Ti", "Ti", "Ti", "Ti", "Ti", "Ga", "Ga", "Ga", "Ga", "Ga", "Ga", "Ga", "Ru", "Ru", "Ru", "Ru", "Ru", "Ru", "Ru", "Ru", "Ru", "Ru", "Ru", "Ru", "Ru", "Ru", "Ru", "Ru", "Ru", "Ru", "Ru", "Ru", "Ru", "Ru", "Ru", "Ru", "Ru", "Ru", "Ru", "Ru", "Ru", "Ru", "Ru", "Ru", "Ru", "Ru", "Ru", "Ru"], "positions_angstrom": [[-1.531, -4.419, 5.5], [-3.062, -1.768, 5.5], [-4.592, 0.883, 5.5], [-6.123, -1.768, 5.5], [-0.001, -1.768, 5.5], [-0.001, -7.07, 5.5], [-4.592, -4.419, 5.5], [-3.062, -5.303, 6.615], [-4.593, -2.652, 6.615], [-6.124, -0.0, 6.615], [-0.001, -5.303, 6.615], [-1.532, -2.652, 6.615], [-3.062, -0.0, 6.615], [-0.001, -0.0, 6.615], [-3.062, -3.535, 7.781], [-4.593, -0.884, 7.781], [-6.124, 1.767, 7.781], [-0.001, -3.535, 7.781], [-1.532, -0.884, 7.781], [-1.532, -6.186, 7.781], [-6.124, -3.535, 7.781], [-1.531, -4.418, 9.956], [-3.061, -1.767, 9.956], [-4.592, 0.884, 9.956], [-6.122, -1.767, 9.956], [0.0, -1.767, 9.956], [0.0, -7.07, 9.956], [-4.592, -4.418, 9.956], [-3.075, -3.532, 12.146], [-4.592, -0.885, 12.18], [-6.115, 1.746, 12.133], [0.01, -3.527, 12.146], [-1.552, -0.882, 12.132], [-1.528, -6.201, 12.146], [-6.11, -3.52, 12.132], [-3.057, -5.322, 13.261], [-4.596, -2.649, 13.325], [-6.118, -0.0, 13.325], [0.013, -5.29, 13.26], [-1.55, -2.647, 13.26], [-3.062, -0.006, 13.325], [-7.653, 2.65, 13.234], [-1.531, -4.42, 14.386], [-3.048, -1.775, 14.476], [-4.593, 0.897, 14.477], [-6.136, -1.777, 14.477], [-0.043, -1.738, 14.39], [0.048, -7.049, 14.389], [-4.598, -4.472, 14.389], [-3.114, -4.37, 16.624], [-4.593, -0.887, 16.703], [-6.338, 1.465, 16.637], [-0.699, -3.075, 16.625], [-1.685, -0.549, 16.637], [-0.784, -5.816, 16.624], [-5.757, -3.574, 16.637], [-8.198, -11.189, 18.774], [-9.209, -5.908, 18.777], [-5.654, -12.093, 18.711], [-8.652, -8.522, 18.775], [-6.606, -6.804, 18.71], [-10.709, -10.273, 18.71], [-6.114, -9.462, 18.773], [-11.715, -5.023, 18.776], [-11.226, -7.635, 18.776], [-10.206, -4.713, 20.852], [-9.691, -7.373, 20.852], [-7.647, -5.608, 20.844], [-9.19, -10.005, 20.846], [-7.128, -8.258, 20.846], [-12.755, -3.823, 20.844], [-6.648, -10.914, 20.846], [-12.25, -6.487, 20.852], [-11.748, -9.139, 20.844], [-8.164, -11.201, 22.943], [-9.184, -5.899, 22.943], [-5.613, -12.085, 22.943], [-8.674, -8.55, 22.943], [-6.633, -6.782, 22.943], [-10.715, -10.317, 22.943], [-6.123, -9.434, 22.943], [-11.735, -5.015, 22.943], [-11.225, -7.666, 22.943], [-10.205, -4.72, 25.071], [-9.694, -7.372, 25.071], [-7.654, -5.604, 25.071], [-9.184, -10.023, 25.071], [-7.144, -8.255, 25.071], [-12.756, -3.837, 25.071], [-6.633, -10.906, 25.071], [-12.245, -6.488, 25.071], [-11.735, -9.139, 25.071]]}, "notes_on_the_results": {"warnings": ["By PET-MAD's energies of known phases, these two would react, by 0.27 eV an atom. This is their contact before any new phase has grown."]}, "run_times": ["search of a film's placings with PET-MAD (92 atoms): 94 s on 16 vCPUs (AMD EPYC).", "r²SCAN+rVV10 relaxation of a slab, 5 runs (36 to 92 atoms): 51 to 284 s each on 16 vCPUs (AMD EPYC)."]}